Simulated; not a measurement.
{"formula": "Pt2Au3Zn4", "space_group": "C2/m", "property": "relaxed structure and formation energy", "method": {"name": "r²SCAN", "program": "dft", "known_error": "On alloys and other crystals with few anions or none in our tests, it missed measured formation enthalpies by 0.05 eV per atom and volumes by 1.5% on average. Its competing phases and elements may have used any of our builds. Put on one zero, their energies agreed within 0.13 meV per atom in nine of ten, but about one magnetic run in fifty ended in another state."}, "notes": ["A learned potential took the relaxation's first steps, and DFT finished it. No distortion of lower symmetry was looked for, except any that an order of spins or orbitals brings, so the crystal may be unstable against one.", "The values with spin–orbit coupling rest on a further run, with no atom moved. All the others leave it out.", "The hull is built from a list of measured and predicted phases of these elements, in the same method. Most of those were relaxed by a learned potential and then loosely by DFT, which in a few left the potential's cell as it was.", "In our tests the cohesive energies of 22 transition metals missed by 0.4 eV per atom on average, and a compound carries its elements' errors in proportion.", "The states at the Fermi level are averaged over about 0.1 eV.", "A label such as Au1 counts that element's sites, in the structure's order.", "The formation energy is relative to fcc Pt, fcc Au and hcp Zn.", "Our list of phases has no other structure of this formula, so none was compared."], "structure": {"cell": {"a": 8.293, "b": 4.023, "c": 8.368, "beta": 101.39}, "sites": [["Pt", "4i", 0.3345, 0, 0.7914], ["Au", "2a", 0, 0, 0], ["Au", "4i", 0.3343, 0, 0.4253], ["Zn", "4i", 0.0066, 0, 0.3311], ["Zn", "4i", 0.3343, 0, 0.1093]], "relaxed_in": "r²SCAN", "before_relaxation": {"source": "a calculated one from the Alexandria database", "space_group": "C2/m", "cell": {"a": 8.395, "b": 4.071, "c": 8.466, "beta": 101.78}, "sites": [["Pt", "4i", 0.3338, 0, 0.7915], ["Au", "2a", 0, 0, 0], ["Au", "4i", 0.3338, 0, 0.4265], ["Zn", "4i", 0.0064, 0, 0.3314], ["Zn", "4i", 0.3347, 0, 0.1098]]}}, "values": {"formation_energy_eV_per_atom": -0.352, "energy_above_hull_meV_per_atom": 40, "cohesive_energy_eV_per_atom": 3.41, "band_gap_eV": 0.0, "states_at_fermi_level_per_eV_per_atom": 0.22, "unenhanced_sommerfeld_coefficient_mJ_per_K2_per_mol_of_atoms": 0.51, "density_g_per_cm3": 15.08, "volume_Å3_per_atom": 15.21, "magnetic_order": "none", "formation_energy_with_spin_orbit_eV_per_atom": -0.344, "band_gap_with_spin_orbit_eV": 0.0, "states_at_fermi_level_with_spin_orbit_per_eV_per_atom": 0.22, "dimensions_of_bonding": 3, "is_polar": false, "nearest_neighbours_Å": {"Au–Zn": 2.64, "Pt–Zn": 2.66}, "neighbours": {"Pt": "7 Zn at 2.66 to 2.81 Å and 5 Au (2 at 2.83, 2 at 2.88 and 1 at 3.06 Å) [cuboctahedron]", "Au1": "8 Zn (4 at 2.70, 2 at 2.74 and 2 at 2.76 Å) and 4 Pt at 2.83 Å [cuboctahedron]", "Au2": "6 Zn at 2.64 to 2.98 Å, 3 Au (1 at 2.79 and 2 at 2.87 Å) and 3 Pt (2 at 2.88 and 1 at 3.06 Å) [cuboctahedron]", "Zn1": "6 Au at 2.67 to 2.98 Å, 3 Pt (2 at 2.71 and 1 at 2.81 Å) and 3 Zn (1 at 2.85 and 2 at 2.91 Å) [cuboctahedron]", "Zn2": "4 Au (1 at 2.64, 2 at 2.70 and 1 at 2.74 Å), 4 Pt (1 at 2.66, 2 at 2.68 and 1 at 2.71 Å) and 4 Zn (2 at 2.89 and 2 at 2.91 Å) [cuboctahedron]"}, "shortest_distances_of_other_pairs_Å": {"Pt–Pt": 3.99}, "lowest_mixture_of_other_formulas": [{"formula": "Pt5AuZn6", "space_group": "Cmmm", "share_of_atoms": 0.533, "formation_energy_eV_per_atom": -0.565, "structure_is_from": "Alexandria"}, {"formula": "Au5Zn3", "space_group": "Ibam", "share_of_atoms": 0.444, "formation_energy_eV_per_atom": -0.192, "structure_is_from": "the Materials Project"}, {"formula": "AuZn", "space_group": "P2_13", "share_of_atoms": 0.022, "formation_energy_eV_per_atom": -0.232, "structure_is_by_analogy": true}], "energy_above_that_mixture_meV_per_atom": 40}, "notes_on_the_results": {"notes": ["The AuZn in the mixture lies 10 meV per atom below a measured form, which is in space group Pm-3m (COD 1510322).", "No lower state came from starting with parallel spins."]}, "run_times": {"relaxation_and_ground_state": ["The learned potential PET-MAD, first guess at the structure, which DFT may not use (9 atoms): 11 s on 4 vCPUs (AMD EPYC).", "r²SCAN single point, 2 runs (9 atoms): 13 s (288 k-points, light settings) and 16 s (72 k-points, spin-polarised) on 4 vCPUs.", "r²SCAN single point, 3 runs (9 atoms): from 9 s (288 k-points, spin-polarised, light settings) to 11 s (648 k-points) on 16 vCPUs (AMD EPYC), summing to 29 s.", "r²SCAN relaxation (9 atoms, 300 k-points, 5 steps): 7 s on 16 vCPUs (AMD EPYC).", "r²SCAN single point with band energies (9 atoms, 300 k-points, bands at 414 k-points): 18 s on 16 vCPUs (AMD EPYC).", "r²SCAN single point with density of states (9 atoms, 147 k-points, 1,176-point k-mesh for the density of states): 9 s on 16 vCPUs (AMD EPYC).", "r²SCAN+SOC single point with density of states (9 atoms, 147 k-points, 1,176-point k-mesh for the density of states): 43 s on 16 vCPUs (AMD EPYC).", "Together these used 31 vCPU-minutes."]}}